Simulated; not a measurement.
{"formula": "Ba3Bi2ThO9", "space_group": "P-3m1", "property": "orbital make-up of the electronic states", "method": {"name": "r²SCAN, with Löwdin's projections of the states", "program": "our DFT code", "known_error": "In our tests on 61 crystals, our DFT code and VASP agreed within 0.05 eV on a centre and 1 point on a share nine times in ten, but another choice of orbitals often changes a share by 10 to 60% of itself, and typically moves a centre by 0.1 eV, or by 0.3 for an early metal's d and 0.7 for a metal's p."}, "notes": ["Our DFT code projects the states on free atoms' orbitals, made orthogonal by Löwdin's method, and our own script averages over energy, so counts and shares are approximate.", "A shell's centre is the mean energy of the middle 80% of its filled states, over all its element's atoms, and its marks are the means around their 10% and 90% points. Its count includes its share of the bonds, so a formally empty shell has one too.", "What a shell has below the lowest energy that is counted, as in the 2s bands of N, O and F, is left out, so its count can be short.", "Energies are from the Fermi level, and states are counted down to −12 eV, or −17 for Ba 5p and Bi 6s. A shell may have gaps between its marks, so its centre is a mean and needn't be a level. Weight in a distant band can pull a mark far out, and the centre too.", "Densities of states are of both spins, and are converged to about 5%, except beside narrow peaks and in dips. Those at the Fermi level are averaged over about 0.1 eV, so beside a steep edge they take in its tail.", "The rest of the states lies in shells that aren't named, such as most elements' outer s, or in no orbital, as between the atoms. Most metals' empty p shells aren't projected on, so their neighbours' counts and shares take in part of that weight.", "The empty d shell of Ba is projected on for the shares, and not for the counts.", "The d shells of Ba and Th are wide enough to take in part of the neighbours' states, so their weight in the filled states and at the Fermi level can be too high.", "The f shell of Th is empty in the free atom, so its count is mixed in from other states, and its weight in the filled states and at the Fermi level depends much on the projection.", "These states are calculated without spin–orbit coupling, which would split Ba 5p, Bi 6p, Th 5f and Th 6d."], "caution": "The crystal's structure or ground state is in some doubt; see the notes after the results.", "values": {"filled_shells": {"Ba 5p": {"electrons_per_atom": 5.9, "centre_eV": -13.56, "lower_mark_eV": -13.7, "upper_mark_eV": -13.5}, "Bi 6s": {"electrons_per_atom": 1.4, "centre_eV": -9.23, "lower_mark_eV": -11.9, "upper_mark_eV": -1.1}, "Bi 6p": {"electrons_per_atom": 1.2, "centre_eV": -5.41, "lower_mark_eV": -6.3, "upper_mark_eV": -3.3}, "Th 6d": {"electrons_per_atom": 1.6, "centre_eV": -4.47, "lower_mark_eV": -5.8, "upper_mark_eV": -3.4}, "Th 5f": {"electrons_per_atom": 0.8, "centre_eV": -3.48, "lower_mark_eV": -4.9, "upper_mark_eV": -2.0}, "O 2p": {"electrons_per_atom": 5.0, "centre_eV": -3.65, "lower_mark_eV": -5.6, "upper_mark_eV": -2.6}}, "states_at_the_fermi_level_per_eV_per_atom": 0.026, "mean_states_per_eV_per_atom_in_ranges_from_the_fermi_level": {"−1.5 to 0 eV": 0.08, "−0.3 to 0 eV": 0.035, "0 to 0.3 eV": 0.064, "0 to 1.5 eV": 0.089}, "shares_at_the_fermi_level_percent": {"O 2p": 58, "Bi 6s": 26, "Th 5f": 4, "Bi 6p": 3, "Th 6d": 2, "the rest": 7}, "states_at_the_fermi_level_per_eV_per_atom_of_its_element": {"Ba 5d": 0.0, "Bi 6s": 0.05, "Bi 6p": 0.007, "Th 6d": 0.008, "Th 5f": 0.017, "O 2p": 0.025}}, "structure": {"cell": {"a": 6.268, "c": 7.704}, "sites": [["Ba", "1a", 0, 0, 0], ["Ba", "2d", "1/3", "2/3", 0.3135], ["Bi", "2d", "1/3", "2/3", 0.8345], ["Th", "1b", 0, 0, 0.5], ["O", "3e", 0.5, 0, 0], ["O", "6i", 0.1696, 0.8304, 0.671]], "relaxed_in": "r²SCAN", "starting_structure": "a calculated one from the Alexandria database"}, "ground_state": {"method": "r²SCAN", "program": "our DFT code", "energy_above_hull_meV_per_atom": 55, "magnetic_order": "none"}, "notes_on_the_results": {"notes": ["Within 1.5 eV of the Fermi level the density of states, per eV and atom and averaged over about 0.1 eV, is highest (0.15) at −0.90 eV. It stays above half of that from −1.13 to −0.43 eV. Within 1.5 eV of the Fermi level it is lowest (0.009) at the upper end of that range.", "The remaining notes are on the crystal's structure and ground state.", "The ground state's bands, in r²SCAN, touch or overlap only slightly, and that functional can close a real gap."]}, "run_times": {"this_property": ["Our DFT code, r²SCAN single point with density of states, 2 runs (15 atoms, 245 k-points, 1,296-point k-mesh for the density of states): 23 to 33 s each on 16 vCPUs (Intel Xeon).", "Of these, the runs added for the analysis of the shells (methods run: r²SCAN) used 8.8 vCPU-minutes.", "Of these, the runs added for the analysis of the Fermi level (methods run: r²SCAN) used 6.1 vCPU-minutes.", "A calculation may also rest on runs that weren't added for it."]}}